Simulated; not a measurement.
{"formula": "Li3N", "space_group": "P6_3/mmc", "property": "spin–orbit splittings at the band edges", "method": {"name": "r²SCAN with spin–orbit coupling", "program": "dft", "known_error": "In our tests on 11 semiconductors with no atom heavier than tellurium, r²SCAN's split-off energies were typically 5% under the measured ones (in Carrier and Wei, arXiv:cond-mat/0403409), while its gaps are usually too narrow, and its spin splittings have had only one test against measurement (Sakano et al., arXiv:1205.3005)."}, "notes": ["The bands, and so the gap, were made self-consistent with spin–orbit coupling, with no atom moved.", "The crystal has an inversion, which with time reversal keeps every level twofold, so no band's spins are split.", "The remaining notes are on the crystal's structure and ground state.", "A real form can lie above another if it is made at high pressure or temperature. DFT can also misrank two forms, as r²SCAN puts rutile above anatase, and hcp Co above bcc.", "The gap in r²SCAN is typically 20 to 30% too narrow, by our tests."], "caution": "The crystal's structure or ground state is in some doubt; see the notes after the results.", "values": {"r²SCAN_gap_without_the_coupling_eV": 1.8, "r²SCAN_gap_with_the_coupling_eV": 1.79, "valence_top_at": "Γ", "conduction_bottom_at": "K", "valence_spin_splitting_meV": 0, "valence_spin_splitting_coefficient_α_eV_Å": 0, "conduction_spin_splitting_meV": 0, "conduction_spin_splitting_coefficient_α_eV_Å": 0}, "measured": ["Measured on Li3N (P6/mmm): band gap 2.2 eV (300 K).", "Measured on Li3N (hexagonal alpha-Li3N, P6/mmm): band gap 2.18 eV (single crystal, optical measurement)."], "structure": {"cell": {"a": 3.523, "c": 6.267}, "sites": [["Li", "2b", 0, 0, 0.25], ["Li", "4f", "1/3", "2/3", 0.5773], ["N", "2c", "1/3", "2/3", 0.25]], "relaxed_in": "r²SCAN", "starting_structure": "a calculated one from the Materials Project"}, "ground_state": {"method": "r²SCAN", "program": "dft", "energy_above_hull_meV_per_atom": 8, "magnetic_order": "none"}, "notes_on_the_results": {"notes": ["Without the coupling, neither edge is a threefold level that lies clear of the other bands, so no split-off energy is given.", "The remaining notes are on the crystal's structure and ground state.", "The crystal lies 8 meV per atom above another structure of this formula, a measured one (COD 4311893) in space group P6/mmm."]}, "run_times": {"this_property": ["r²SCAN+SOC single point with band energies (8 atoms, 196 k-points, with a search for the band edges over many further k-points): 4 s on 16 vCPUs (AMD EPYC)."]}}